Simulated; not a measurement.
{"formula": "Ni3Zn", "space_group": "Cmmm", "property": "magnetic ground state among collinear orders", "method": {"name": "r²SCAN", "program": "dft", "known_error": "On metals of V to Ni other than oxides and halides in our tests, it told rightly whether a magnet has a net moment or is an antiferromagnet in 82 of 96, made strong magnets' net moments 14% too large on average, and gave moments to 13 of 22 that have no magnetic order. Its competing phases and elements may have used any of our builds. Put on one zero, their energies agreed within 0.13 meV per atom in nine of ten, but about one magnetic run in fifty ended in another state."}, "notes": ["The moments are spins alone, and a site's is that within a sphere whose radius is about 0.4 of its atom's shortest bond.", "A label such as Ni1 counts that element's sites, in the structure's order.", "Moments that are too large can reverse the polarisation's sign, as they do in iron.", "In our tests r²SCAN made most magnetic metals' net moments too large, a few by over half. A weak moment can be several times too large, and even a large one may not be real."], "caution": "Some of these results are doubtful; see the notes after them.", "values": {"magnetic_order": "ferromagnetic", "kind_of_order_is_decided_in_this_method": true, "net_moment_μB_per_formula_unit": 1.38, "magnetisation_T": 0.37, "site_moments_μB": {"Ni1": 0.7, "Ni2": 0.43}, "spin_polarisation_at_fermi_level_percent": -56, "list_of_orders": [{"order": "parallel spins", "energy_meV_per_magnetic_atom": 0}, {"order": "spins opposed in none of the Ni1–Ni2 pairs at 2.48 Å, half of the Ni2–Ni2 pairs at 4.27 Å and half of the Ni1–Ni1 pairs at 4.27 Å (0.5 μB on only 2/3 of the Ni)", "energy_meV_per_magnetic_atom": 21}, {"order": "no moments", "energy_meV_per_magnetic_atom": 30}]}, "structure": {"cell": {"a": 5.068, "b": 6.868, "c": 2.528}, "sites": [["Ni", "2a", 0, 0, 0], ["Ni", "4f", 0.25, 0.25, 0.5], ["Zn", "2b", 0.5, 0, 0]], "relaxed_in": "r²SCAN", "starting_structure": "a calculated one from the Alexandria database"}, "ground_state": {"method": "r²SCAN", "program": "dft", "energy_above_hull_meV_per_atom": 29}, "notes_on_the_results": {"notes": ["By their coarse meshes of k-points, the list's energies can be several meV off.", "The polarisation is averaged over about 0.1 eV, and is negative since it favours the minority spin.", "Another structure of this formula, one from the Materials Project in space group I4/mmm, lies 9 meV per atom below the crystal.", "This is the lowest state found from 11 collinear starts. The list's distances and energies, per Ni, are from rougher runs with fewer k-points, on the structure relaxed from parallel spins. With the two compared states relaxed and with the full k-points, the best other state lies 20 meV per Ni higher. The list leaves out further states, from +30 up."]}}